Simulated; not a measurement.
{"formula": "Y2AuGa", "space_group": "P2_1/m", "property": "relaxed structure and formation energy", "method": {"name": "r²SCAN", "program": "our DFT code", "known_error": "On alloys and other crystals with few anions or none in our tests, it missed measured formation enthalpies by 0.05 eV per atom and volumes by 1.5% on average. Its competing phases and elements may have used any of our builds. Put on one zero, their energies agreed within 0.13 meV per atom in nine of ten, but about one magnetic run in fifty ended in another state."}, "notes": ["A learned potential took the relaxation's first steps, and DFT finished it. No distortion of lower symmetry was looked for, except any that an order of spins or orbitals brings, so the crystal may be unstable against one.", "The values with spin–orbit coupling rest on a further run, with no atom moved. All the others leave it out. In our tests on six compounds, our DFT code and VASP differed by 0.01 eV per atom on average in the coupling's effect on the formation energy.", "The hull is built from a list of measured and predicted phases of these elements, in the same method. Most of those were relaxed by a learned potential and then loosely by DFT, which in a few left the potential's cell as it was.", "In our tests the cohesive energies of 22 transition metals missed by 0.4 eV per atom on average, and a compound carries its elements' errors in proportion.", "The states at the Fermi level are averaged over about 0.1 eV.", "A label such as Y1 counts that element's sites, in the structure's order.", "The formation energy is relative to hcp Y (ferromagnetic in r²SCAN, unlike the real metal; the moments lower that metal by about 40 meV per Y atom), fcc Au and α-Ga."], "structure": {"cell": {"a": 5.887, "b": 4.441, "c": 7.781, "beta": 109.65}, "sites": [["Y", "2e", 0.2159, 0.25, 0.4353], ["Y", "2e", 0.2222, 0.25, 0.9216], ["Au", "2e", 0.6507, 0.25, 0.2906], ["Ga", "2e", 0.6714, 0.25, 0.7918]], "relaxed_in": "r²SCAN", "before_relaxation": {"source": "a calculated one from the Alexandria database", "space_group": "P2_1/m", "cell": {"a": 5.92, "b": 4.464, "c": 7.804, "beta": 109.69}, "sites": [["Y", "2e", 0.2128, 0.25, 0.4335], ["Y", "2e", 0.2203, 0.25, 0.9212], ["Au", "2e", 0.652, 0.25, 0.2914], ["Ga", "2e", 0.6735, 0.25, 0.7924]]}}, "values": {"formation_energy_eV_per_atom": -0.83, "energy_above_hull_meV_per_atom": 31, "cohesive_energy_eV_per_atom": 4.46, "band_gap_eV": 0.0, "states_at_fermi_level_per_eV_per_atom": 0.37, "unenhanced_sommerfeld_coefficient_mJ_per_K2_per_mol_of_atoms": 0.88, "density_g_per_cm3": 7.71, "volume_Å3_per_atom": 23.95, "magnetic_order": "none", "formation_energy_with_spin_orbit_eV_per_atom": -0.852, "band_gap_with_spin_orbit_eV": 0.0, "states_at_fermi_level_with_spin_orbit_per_eV_per_atom": 0.39, "dimensions_of_bonding": 3, "is_polar": false, "nearest_neighbours_Å": {"Au–Ga": 2.85, "Y–Au": 2.99}, "neighbours": {"Y1": "4 Au (2 at 2.99, 1 at 3.12 and 1 at 3.13 Å), 3 Ga (2 at 3.05 and 1 at 3.14 Å) and 7 Y at 3.76 to 3.86 Å", "Y2": "3 Au (2 at 3.01 and 1 at 3.12 Å), 4 Ga (1 at 3.05, 2 at 3.06 and 1 at 3.13 Å) and 5 Y (1 at 3.77 and 4 at 3.80 Å)", "Au": "2 Ga at 2.85 Å and 7 Y at 2.99 to 3.13 Å", "Ga": "2 Au at 2.85 Å and 7 Y at 3.05 to 3.14 Å"}, "lowest_mixture_of_other_formulas": [{"formula": "YAu", "space_group": "Cmcm", "share_of_atoms": 0.5, "formation_energy_eV_per_atom": -0.957, "structure_is_from": "the Materials Project"}, {"formula": "YGa", "space_group": "Cmcm", "share_of_atoms": 0.5, "formation_energy_eV_per_atom": -0.764, "structure_is_from": "the Materials Project"}], "energy_above_that_mixture_meV_per_atom": 31}, "notes_on_the_results": {"notes": ["Another structure of this formula, one built by analogy in space group Fm-3m, lies 53 meV per atom above the crystal.", "No lower state came from starting with parallel spins."]}, "run_times": {"relaxation_and_ground_state": ["The learned potential PET-MAD, first guess at the structure, which DFT may not use (8 atoms): 13 s on 4 vCPUs (Intel Xeon).", "Our DFT code, r²SCAN single point, 4 runs (8 atoms): from 11 s (160 k-points, light settings) to 21 s (160 k-points, spin-polarised, light settings) on 4 vCPUs (AMD EPYC), summing to 71 s.", "Our DFT code, r²SCAN single point (8 atoms, 490 k-points): 9 s on 16 vCPUs (AMD EPYC).", "Our DFT code, r²SCAN relaxation, 2 runs (8 atoms): 13 s (210 k-points, 5 steps) and 15 s (490 k-points, 4 steps) on 16 vCPUs (AMD EPYC).", "Our DFT code, r²SCAN single point with band energies (8 atoms, 240 k-points, bands at 324 k-points): 12 s on 16 vCPUs (Intel Xeon).", "Our DFT code, r²SCAN single point with density of states (8 atoms, 96 k-points, 768-point k-mesh for the density of states): 8 s on 16 vCPUs (AMD EPYC).", "Our DFT code, r²SCAN+SOC single point with density of states (8 atoms, 96 k-points, 768-point k-mesh for the density of states): 26 s on 16 vCPUs (AMD EPYC).", "Together these used 28 vCPU-minutes."]}}